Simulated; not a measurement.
{"formula": "C16H13BF2O3", "space_group": "P-1", "property": "relaxed structure and formation energy", "method": {"name": "r²SCAN+rVV10", "program": "dft", "known_error": "On molecular and organic crystals with hydrogen in our tests, none with a Hubbard U, it put 14 formation energies 0.1 eV per atom below their measured enthalpies, and made volumes 5% too small, on average. Its competing phases and elements may have used any of our builds. Put on one zero, their energies agreed within 0.13 meV per atom in nine of ten, but about one magnetic run in fifty ended in another state."}, "notes": ["The hull is built from a list of measured and predicted phases of these elements, in the same method. Most of those were relaxed by a learned potential and then loosely by DFT, which in a few left the potential's cell as it was.", "The formation energy leaves out zero-point energy, which matters with so much hydrogen.", "The cohesive energy is relative to free atoms, and not to free molecules.", "An organic compound can lie far above the hull and still keep, since its bonds change only over high barriers.", "The groups are judged by their atoms' distances, and leave out bonds to metals.", "A label such as C1 counts that element's sites, in the structure's order.", "The formation energy is relative to graphite, H₂ molecules, α-rhombohedral B, O₂ molecules and F₂ molecules.", "Our list of phases has no other structure of this formula, so none was compared."], "caution": "Some of these results are doubtful; see the notes after them.", "values": {"formation_energy_eV_per_atom": -0.435, "energy_above_hull_meV_per_atom": 177, "cohesive_energy_eV_per_atom": 5.3, "band_gap_eV": 1.9, "gap_is_direct": false, "least_direct_gap_eV": 1.97, "density_g_per_cm3": 1.56, "volume_Å3_per_atom": 9.17, "magnetic_order": "none", "covalent_groups_of_non_metals_per_formula_unit": {"C16H13BF2O3": 1}, "dimensions_of_bonding": 0, "is_polar": false, "nearest_neighbours_Å": {"C–H": 1.08, "C–O": 1.31, "C–C": 1.37, "B–F": 1.38}, "neighbours": {"C1, C2, C3, C5, C7, C9, C10, C12, C13 and C14": "1 H at 1.08 Å and 2 C at 1.37 to 1.41 Å (C–C–C 119 to 122°)", "C4 and C16": "3 C at 1.40 to 1.46 Å", "C6, C8 and C15": "1 O at 1.31 to 1.34 Å and 2 C at 1.39 to 1.46 Å", "C11": "3 H at 1.09 Å and 1 O at 1.43 Å", "H1, H2, H3, H4, H5, H6, H7, H8, H9, H10, H11, H12 and H13": "1 C at 1.08 to 1.09 Å", "B": "2 F at 1.38 and 1.39 Å and 2 O at 1.48 Å", "O1 and O3": "1 C at 1.31 Å and 1 B at 1.48 Å (C–O–B 121 to 122°)", "O2": "2 C at 1.34 and 1.43 Å (118° apart)", "F1 and F2": "1 B at 1.38 to 1.39 Å"}, "lowest_mixture_of_other_formulas": [{"formula": "C", "share_of_atoms": 0.4}, {"formula": "CH4", "space_group": "I-43m", "share_of_atoms": 0.286, "formation_energy_eV_per_atom": -0.258, "structure_is_from": "the Materials Project"}, {"formula": "H2BOF3·H2O", "space_group": "P2_1/c", "share_of_atoms": 0.191, "formation_energy_eV_per_atom": -1.934, "structure_is_from": "the Materials Project"}, {"formula": "H3BO3", "space_group": "P3_2", "share_of_atoms": 0.067, "formation_energy_eV_per_atom": -1.633, "structure_is_from": "the Materials Project"}, {"formula": "H2O", "space_group": "R-3", "share_of_atoms": 0.057, "formation_energy_eV_per_atom": -1.067, "structure_is_from": "the Materials Project"}], "energy_above_that_mixture_meV_per_atom": 177}, "structure": {"cell": {"a": 7.498, "b": 8.806, "c": 10.733, "alpha": 74.32, "beta": 80.76, "gamma": 70.6}, "sites": [["C", "2i", 0.0141, 0.2377, 0.3842], ["C", "2i", 0.0229, 0.5197, 0.1929], ["C", "2i", 0.0878, 0.465, 0.6932], ["C", "2i", 0.0945, 0.6062, 0.5945], ["C", "2i", 0.1241, 0.2205, 0.2698], ["C", "2i", 0.1281, 0.3624, 0.1726], ["C", "2i", 0.1973, 0.9846, 0.7869], ["C", "2i", 0.2124, 0.5958, 0.4744], ["C", "2i", 0.235, 0.8318, 0.8753], ["C", "2i", 0.2756, 0.9954, 0.6594], ["C", "2i", 0.3173, 0.2015, 0.0262], ["C", "2i", 0.3377, 0.4485, 0.4482], ["C", "2i", 0.3524, 0.6905, 0.8371], ["C", "2i", 0.3938, 0.8555, 0.6204], ["C", "2i", 0.4399, 0.4485, 0.3285], ["C", "2i", 0.4348, 0.7014, 0.7095], ["H", "2i", 0.0082, 0.1285, 0.4588], ["H", "2i", 0.0294, 0.6272, 0.1162], ["H", "2i", 0.1036, 0.0943, 0.8165], ["H", "2i", 0.171, 0.3425, 0.6811], ["H", "2i", 0.1757, 0.8234, 0.9749], ["H", "2i", 0.2039, 0.0983, 0.2557], ["H", "2i", 0.2136, 0.1362, 0.0342], ["H", "2i", 0.2425, 0.1136, 0.5895], ["H", "2i", 0.3545, 0.3347, 0.5212], ["H", "2i", 0.3811, 0.5714, 0.9056], ["H", "2i", 0.3779, 0.2283, 0.9267], ["H", "2i", 0.4289, 0.1257, 0.0908], ["H", "2i", 0.4499, 0.8662, 0.52], ["B", "2i", 0.3304, 0.7492, 0.2716], ["O", "2i", 0.1956, 0.7358, 0.3879], ["O", "2i", 0.2269, 0.3595, 0.0571], ["O", "2i", 0.4272, 0.5866, 0.2405], ["F", "2i", 0.232, 0.8539, 0.1674], ["F", "2i", 0.4659, 0.8123, 0.2955]], "relaxed_in": "r²SCAN+rVV10", "before_relaxation": {"source": "a measured one from the Crystallography Open Database", "space_group": "P-1", "cell": {"a": 8.023, "b": 9.09, "c": 10.792, "alpha": 75.51, "beta": 80.77, "gamma": 69.8}, "sites": [["C", "2i", 0.0146, 0.2408, 0.3878], ["C", "2i", 0.0168, 0.5108, 0.201], ["C", "2i", 0.0926, 0.4736, 0.6879], ["C", "2i", 0.0972, 0.6089, 0.5912], ["C", "2i", 0.125, 0.2236, 0.2766], ["C", "2i", 0.1255, 0.3596, 0.1817], ["C", "2i", 0.1994, 0.964, 0.7916], ["C", "2i", 0.2156, 0.5972, 0.4737], ["C", "2i", 0.2286, 0.8153, 0.8731], ["C", "2i", 0.2869, 0.9775, 0.6704], ["C", "2i", 0.3293, 0.2036, 0.0374], ["C", "2i", 0.3339, 0.4557, 0.4432], ["C", "2i", 0.3464, 0.6787, 0.8343], ["C", "2i", 0.4056, 0.8422, 0.6305], ["C", "2i", 0.4382, 0.4546, 0.3286], ["C", "2i", 0.4376, 0.6914, 0.7122], ["H", "2i", 0.0142, 0.1498, 0.4507], ["H", "2i", 0.0186, 0.6016, 0.1383], ["H", "2i", 0.1209, 0.0548, 0.8184], ["H", "2i", 0.1647, 0.3722, 0.6766], ["H", "2i", 0.1691, 0.8065, 0.9546], ["H", "2i", 0.1983, 0.1225, 0.2651], ["H", "2i", 0.2514, 0.1432, 0.0389], ["H", "2i", 0.2663, 0.0775, 0.6152], ["H", "2i", 0.3428, 0.3593, 0.5016], ["H", "2i", 0.3645, 0.5789, 0.8895], ["H", "2i", 0.3902, 0.2197, 0.9535], ["H", "2i", 0.4149, 0.1459, 0.0997], ["H", "2i", 0.4641, 0.8521, 0.5486], ["B", "2i", 0.3273, 0.7482, 0.2754], ["O", "2i", 0.2042, 0.7338, 0.3928], ["O", "2i", 0.2263, 0.3568, 0.0676], ["O", "2i", 0.4305, 0.5888, 0.246], ["F", "2i", 0.2308, 0.8393, 0.1746], ["F", "2i", 0.4456, 0.8172, 0.2956]]}}, "measured": ["Measured at 100 K: a = 8.023 Å, b = 9.090 Å, c = 10.792 Å, α = 75.51°, β = 80.77° and γ = 69.80° (IUCrJ, 2015; COD 1542838). The relaxed volume is 10.0% smaller. In the measured cell, the relaxed fractional coordinates put every atom but H within 0.19 Å of its measured place, and every H within 0.39 Å. A measured place of H is often rough, above all where it was found with X-rays, which hardly see H and put it too near the atom that it is bonded to."], "notes_on_the_results": {"notes": ["DFT reaches this structure both by itself and after a learned potential has taken the relaxation's first steps. No distortion of lower symmetry was looked for, except any that an order of spins or orbitals brings, so the crystal may be unstable against one.", "Its volume ends 10% smaller and its cell's a ends 7% shorter than in the measured structure from which it began. The calculation leaves out thermal and zero-point expansion.", "The strongest bonds, judged by their lengths, form separate C₁₆H₁₃BO₃F₂ groups, and the shortest contact between those is H–H at 2.23 Å. Between atoms other than H it is C–F at 3.07 Å.", "No moments survive from a start with parallel spins.", "The band gap is indirect, from the zone-boundary point k = (0.5, 0.5, 0) to the zone-boundary point k = (0, 0.5, 0.5). The least direct gap lies at the zone-boundary point k = (0, 0.5, 0.5). Here k is in the reciprocal axes of the conventional cell.", "In our tests on crystals of molecules, so narrow a gap in r²SCAN+rVV10 was typically 25 to 40% narrower than HSE06's, which may itself be too narrow."]}, "run_times": {"relaxation_and_ground_state": ["The learned potential PET-MAD, first guess at the structure, which DFT may not use (70 atoms): 57 s on 4 vCPUs (AMD EPYC).", "r²SCAN+rVV10 single point, 2 runs (70 atoms, 18 k-points, spin-polarised): 23 to 24 s each on 16 vCPUs (AMD EPYC).", "r²SCAN+rVV10 relaxation, 5 runs (70 atoms): from 14 s (18 k-points, 2 steps) to 57 s (18 k-points, 18 steps) on 16 vCPUs (AMD EPYC), summing to 2.2 min.", "r²SCAN+rVV10 single point with band energies, 3 runs (70 atoms, 18 k-points): from 10 s (bands at 15 k-points) to 34 s (bands at 96 k-points) on 16 vCPUs (AMD EPYC), summing to 62 s.", "Together these used 68 vCPU-minutes."]}}